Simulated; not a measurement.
{"formula": "Li3MoCl6", "space_group": "P-31c", "property": "relaxed structure and formation energy", "method": {"name": "r²SCAN+U (U = 2.7 eV on Mo)", "program": "dft", "known_error": "On oxides and halides with a U in our tests, it missed measured formation enthalpies by 0.03 eV per atom and volumes by 1% on average. Its competing phases and elements may have used any of our builds. Put on one zero, their energies agreed within 0.13 meV per atom in nine of ten, but about one magnetic run in fifty ended in another state."}, "notes": ["A learned potential took the relaxation's first steps, and DFT finished it. No distortion of lower symmetry was looked for, except any that an order of spins or orbitals brings, so the crystal may be unstable against one.", "The hull is built from a list of measured and predicted phases of these elements, in the same method. Most of those were relaxed by a learned potential and then loosely by DFT, which in a few left the potential's cell as it was.", "The energies of the metals with a U, and of O₂, F₂ and Cl₂, each have a shift that is fitted to measured formation enthalpies.", "A label such as Li1 counts that element's sites, in the structure's order.", "The formation energy is relative to bcc Li, Mo's fitted energy and Cl₂'s fitted energy.", "Our list of phases has no other structure of this formula, so none was compared.", "The gap in r²SCAN+U may be too narrow, but a U on Mo or W can also open a gap in a crystal that is really a metal.", "r²SCAN+U can choose the wrong magnetic order, or give one to a crystal that really has none."], "caution": "Some of these results are doubtful; see the notes after them.", "structure": {"cell": {"a": 6.344, "c": 11.769}, "sites": [["Li", "2a", 0, 0, 0.25], ["Li", "4f", "1/3", "2/3", 0.5363], ["Mo", "2c", "1/3", "2/3", 0.25], ["Cl", "12i", 0.0259, 0.3465, 0.1257]], "relaxed_in": "r²SCAN+U (U = 2.7 eV on Mo)", "before_relaxation": {"source": "a guess, made by putting other elements into another crystal's structure, and relaxing or resizing it with learned potentials", "space_group": "P-31c", "cell": {"a": 6.318, "c": 11.527}, "sites": [["Li", "2a", 0, 0, 0.25], ["Li", "4f", "1/3", "2/3", 0.5284], ["Mo", "2c", "1/3", "2/3", 0.25], ["Cl", "12i", 0.0283, 0.3494, 0.1262]]}}, "values": {"formation_energy_eV_per_atom": -1.749, "energy_above_hull_meV_per_atom": 10, "band_gap_eV": 3.87, "gap_is_direct": true, "least_direct_gap_eV": 3.87, "density_g_per_cm3": 2.67, "volume_Å3_per_atom": 20.51, "magnetic_order": "ferromagnetic", "kind_of_order_is_decided_in_this_method": false, "net_moment_μB_per_formula_unit": 3.0, "dimensions_of_bonding": 3, "is_polar": false, "nearest_neighbours_Å": {"Li–Cl": 2.47, "Mo–Cl": 2.47}, "neighbours": {"Li1": "6 Cl at 2.58 Å [LiCl₆ octahedron, angles 85 to 94°]", "Li2": "6 Cl (3 at 2.47 and 3 at 2.76 Å) [LiCl₆ octahedron, uneven bonds, angles 77 to 103°]", "Mo": "6 Cl at 2.47 Å [MoCl₆ octahedron]", "Cl": "1 Mo at 2.47 Å and 3 Li (1 at 2.47, 1 at 2.58 and 1 at 2.76 Å)"}, "shortest_distances_of_other_pairs_Å": {"Li–Mo": 3.37, "Li–Li": 3.76}, "lowest_mixture_of_other_formulas": [{"formula": "Li5MoCl8", "space_group": "Cmmm", "share_of_atoms": 0.84, "formation_energy_eV_per_atom": -1.846, "structure_is_by_analogy": true}, {"formula": "MoCl3", "space_group": "C2/m", "share_of_atoms": 0.16, "formation_energy_eV_per_atom": -1.299, "structure_is_from": "the Materials Project"}], "energy_above_that_mixture_meV_per_atom": 10}, "notes_on_the_results": {"notes": ["The lowest orders that were compared lie within 1 meV per magnetic atom of each other, so in this method the crystal would order only below about 10 K, if at all, unless other pairs of spins couple more strongly.", "Through its 6 Cl, Li1 shares edges with 3 Mo, and corners with 12 Li (Li–Cl–Li 123 to 138°). Through its 6 Cl, Li2 shares a face with 1 Mo, edges with 3 Li, and corners with 6 Li (Li–Cl–Li 123 to 138°) and 3 Mo. Through its 6 Cl, Mo shares faces with 2 Li, edges with 3 Li, and corners with 6 Li.", "The relaxed crystal is itself among the listed phases, one built by analogy with a form of Na₃MoCl₆.", "The magnetic order is undecided, since the lowest states are too close to rank with confidence.", "Occupations of the d shells' natural orbitals, out of 1 for each spin, with U = 2.7 eV on Mo: Mo, majority 0.99 × 3, 0.35 × 2 and minority 0.29 × 2, 0.10, 0.09 × 2.", "The band gap is direct, at a point near k = (0.43, −0.19, 0.33). Both edges of the gap belong to the majority spin. The conduction bands are as low at a point near k = (0.66, −0.33, 0.41), to within 0.01 eV. Here k is in the reciprocal axes of the conventional cell."]}, "run_times": {"relaxation_and_ground_state": ["The learned potential PET-MAD, first guess at the structure, which DFT may not use (20 atoms): 12 s on 4 vCPUs (Intel Xeon).", "r²SCAN+U single point, 3 runs (20 atoms, 32 k-points, spin-polarised): from 17 s to 22 s (both of those: light settings) on 4 vCPUs (Intel Xeon), summing to 59 s.", "r²SCAN+U single point, 4 runs (40 atoms, 16 k-points, spin-polarised, light settings): 12 to 26 s each on 16 vCPUs (Intel Xeon), summing to 74 s.", "r²SCAN+U relaxation, 4 runs (spin-polarised): from 16 s (20 atoms, 32 k-points, 5 steps) to 87 s (40 atoms, 72 k-points, 2 steps) on 16 vCPUs (Intel Xeon), summing to 2.4 min.", "r²SCAN+U single point (20 atoms, 32 k-points, light settings): 11 s on 4 vCPUs (Intel Xeon).", "r²SCAN+U single point with band energies, 3 runs (20 atoms, 144 k-points, spin-polarised): from 17 s (bands at 34 k-points) to 26 s (bands at 33 k-points) on 16 vCPUs (Intel Xeon), summing to 61 s.", "Together these used 80 vCPU-minutes."]}}